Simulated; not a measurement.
{"formula": "YNi2B2C", "space_group": "I4/mmm", "property": "relaxed structure and ground state", "method": {"name": "rev-vdW-DF2", "program": "VASP 6.6.1", "in_general": "The crystal is relaxed with density functional theory in VASP, a plane-wave PAW code, using rev-vdW-DF2, a nonlocal van der Waals functional, with spin. DFT starts from a learned potential's guess (PET-MAD or PET-OMat) where that lies near the starting structure, and from the starting structure too where the guess goes far. A few collinear magnetic orders are tried wherever a moment survives, and the relaxation keeps the starting symmetry unless such an order lowers it. All this is at 0 K, for perfectly ordered crystals, without zero-point energy, spin–orbit coupling or a Hubbard U. VASP gives the energies, forces and stresses, and our own optimiser moves the atoms and the cell, with the stress corrected for the finite cutoff."}, "structure": {"cell": {"a": 3.531, "c": 10.362}, "sites": [["Y", "2a", 0, 0, 0], ["Ni", "4d", 0, 0.5, 0.25], ["B", "4e", 0, 0, 0.356], ["C", "2b", 0, 0, 0.5]], "relaxed_in": "rev-vdW-DF2", "starting_structure": "a calculated one from the Materials Project", "before_relaxation": {"space_group": "I4/mmm", "cell": {"a": 3.549, "c": 10.373}, "sites": [["Y", "2a", 0, 0, 0], ["Ni", "4d", 0, 0.5, 0.25], ["B", "4e", 0, 0, 0.3561], ["C", "2b", 0, 0, 0.5]]}}, "values": {"volume_Å3_per_atom": 10.76, "density_g_per_cm3": 6.17, "formation_energy_eV_per_atom": -0.561, "band_gap_eV": 0.0, "magnetic_order": "none"}, "notes_on_the_results": {"notes": ["Relaxed YNi₂B₂C: space group I4/mmm, 6 atoms in the primitive cell, 10.76 Å³ per atom, 6.17 g/cm³", "Neighbours: Y has 4 C at 2.50 Å, 8 B at 2.91 Å, 8 Ni at 3.13 Å and 4 Y at 3.53 Å. Ni has 4 B at 2.08 Å, 4 Ni at 2.50 Å and 4 Y at 3.13 Å [NiB₄ tetrahedron, angles 106 to 116°]. B has 1 C at 1.49 Å and 4 Ni at 2.08 Å. C has 2 B at 1.49 Å (180° apart) and 4 Y at 2.50 Å.", "Formation energy: −0.561 eV per atom, from hcp Y (space group P6_3/mmc), ferromagnetic fcc Ni (space group Fm-3m), α-rhombohedral B (space group R-3m) and graphite (space group P6_3/mmc).", "Magnetism: no moments. No lower state came from starting with parallel or opposed spins.", "Band gap (rev-vdW-DF2): none, so it is a metal. The density of states at the Fermi level, averaged over about 0.1 eV, is 0.56 per eV per atom."]}, "run_times": {"this_calculation": ["VASP, rev-vdW-DF2 single point, 12 runs: from 30 s (6 atoms, 400 k-points, spin-polarised, light settings) to 3.3 min (12 atoms, 196 k-points, spin-polarised, light settings) on 16 vCPUs, summing to 17 min.", "The learned potential PET-OMat, finite-difference Hessian to precondition DFT's relaxation (6 atoms): 9 s on 4 vCPUs (AMD EPYC).", "VASP, rev-vdW-DF2 relaxation (6 atoms, 288 k-points, 3 steps): 1.8 min on 16 vCPUs (Intel Xeon).", "VASP, rev-vdW-DF2 single point with band energies (6 atoms, 800 k-points, bands at 172 k-points): 2.5 min on 16 vCPUs (AMD EPYC).", "Together these used 5.6 vCPU-hours."]}}